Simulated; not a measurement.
{"formula": "HfNbRu2", "space_group": "P4/mmm", "property": "magnetic ground state among collinear orders", "method": {"name": "r²SCAN", "program": "dft", "known_error": "On metals with no moment on V to Ni or in an f shell in our tests, it told rightly whether a magnet has a net moment or is an antiferromagnet in 4 of 7, gave moments to 7 of 18 that have no magnetic order, and made weak magnets' moments several times too large. Its competing phases and elements may have used any of our builds. Put on one zero, their energies agreed within 0.13 meV per atom in nine of ten, but about one magnetic run in fifty ended in another state."}, "notes": ["The moments are spins alone, and a site's is that within a sphere whose radius is about 0.4 of its atom's shortest bond.", "The values with spin–orbit coupling rest on a further run, with no atom moved and the spins started along c. All the others leave it out.", "The polarisation is averaged over about 0.1 eV."], "caution": "Some of these results are doubtful; see the notes after them.", "structure": {"cell": {"a": 3.177, "c": 6.448}, "sites": [["Hf", "1a", 0, 0, 0], ["Nb", "1b", 0, 0, 0.5], ["Ru", "2h", 0.5, 0.5, 0.2525]], "relaxed_in": "r²SCAN", "starting_structure": "a calculated one from the Alexandria database"}, "values": {"magnetic_order": "ferromagnetic", "kind_of_order_is_decided_in_this_method": false, "net_moment_μB_per_formula_unit": 0.23, "magnetisation_T": 0.041, "site_moments_μB": {"Ru": 0.13}, "spin_polarisation_at_fermi_level_percent": 29, "with_spin_orbit": {"net_spin_moment_μB_per_formula_unit": 0.23}, "without_it_on_the_same_k_points": {"net_spin_moment_μB_per_formula_unit": 0.24}, "list_of_orders": [{"order": "parallel spins", "energy_meV_per_magnetic_atom": 0}, {"order": "no moments", "energy_meV_per_magnetic_atom": 1.8}]}, "ground_state": {"method": "r²SCAN", "program": "dft", "energy_above_hull_meV_per_atom": 54}, "notes_on_the_results": {"notes": ["By their coarse meshes of k-points, the list's energies can be several meV off.", "The magnetic order is undecided, since the lowest states are too close to rank with confidence. The values are for one of them. DFT often gives a metal weak moments that the real one lacks, so this one's may not be real.", "This is the lowest state found from seven collinear starts. The list's distances and energies, per Ru, are from rougher runs with fewer k-points, on the structure relaxed from parallel spins. With the two compared states relaxed and with the full k-points, the best other state lies 0.5 meV per Ru higher."]}}